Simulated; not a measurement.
{"formula": "Li3ScBr4Cl2", "space_group": "C2", "property": "orbital make-up of the electronic states", "method": {"name": "r²SCAN, with Löwdin's projections of the states", "program": "our DFT code", "known_error": "In our tests on 61 crystals, our DFT code and VASP agreed within 0.05 eV on a centre and 1 point on a share nine times in ten, but another choice of orbitals often changes a share by 10 to 60% of itself, and typically moves a centre by 0.1 eV, or by 0.3 for an early metal's d and 0.7 for a metal's p."}, "notes": ["Our DFT code projects the states on free atoms' orbitals, made orthogonal by Löwdin's method, and our own script averages over energy, so counts and shares are approximate.", "A shell's centre is the mean energy of the middle 80% of its filled states, over all its element's atoms, and its marks are the means around their 10% and 90% points. Its count includes its share of the bonds, so a formally empty shell has one too.", "Energies are from the valence-band top, and states are counted down to −17 eV. A shell may have gaps between its marks, so its centre is a mean and needn't be a level. Weight in a distant band can pull a mark far out, and the centre too.", "The shares of the highest filled and the lowest empty state are means over any states that are degenerate with them. Those within 0.3 eV can differ, since a flatter band nearby can outweigh that state.", "The rest of the states lies in shells that aren't named, such as most elements' outer s, or in no orbital, as between the atoms. Most metals' empty p shells aren't projected on, so their neighbours' counts and shares take in part of that weight.", "The d shell of Sc is wide enough to take in part of the neighbours' states, so its weight in the filled states can be too high.", "These states are calculated without spin–orbit coupling, which would split Br 4p.", "The remaining notes are on the crystal's structure and ground state.", "The gap of a halide in r²SCAN is typically 25 to 35% too narrow, by our tests."], "values": {"filled_shells": {"Sc 3d": {"electrons_per_atom": 1.5, "centre_eV": null, "lower_mark_eV": null, "upper_mark_eV": -1.1}, "Br 4p": {"electrons_per_atom": 5.6, "centre_eV": -1.3, "lower_mark_eV": -2.7, "upper_mark_eV": -0.3}, "Cl 3p": {"electrons_per_atom": 5.6, "centre_eV": -2.22, "lower_mark_eV": -3.1, "upper_mark_eV": -1.0}}, "shares_within_0.3_eV_of_the_valence_band_top_percent": {"Br 4p": 94, "Cl 3p": 5, "Sc 3d": 1, "the rest": 1}, "shares_within_0.3_eV_of_the_conduction_band_bottom_percent": {"Sc 3d": 88, "Br 4p": 6, "Cl 3p": 3, "the rest": 3}, "shares_of_the_highest_filled_state_percent": {"Br 4p": 95, "Cl 3p": 3, "Sc 3d": 1}, "shares_of_the_lowest_empty_state_percent": {"Sc 3d": 88, "Br 4p": 7, "the rest": 5}}, "structure": {"cell": {"a": 6.632, "b": 11.445, "c": 6.69, "beta": 109.83}, "sites": [["Li", "2a", 0, 0, 0], ["Li", "2a", 0, 0.3268, 0], ["Li", "2b", 0, 0.5284, 0.5], ["Sc", "2a", 0, 0.6657, 0], ["Br", "4c", 0.2377, 0.5017, 0.252], ["Br", "4c", 0.2461, 0.829, 0.239], ["Cl", "4c", 0.243, 0.6573, 0.7831]], "relaxed_in": "r²SCAN", "starting_structure": "a calculated one, made by putting other elements into a structure from the Materials Project or the Crystallography Open Database and relaxing it with the learned potential PET-OMat"}, "ground_state": {"method": "r²SCAN", "program": "our DFT code", "energy_above_hull_meV_per_atom": 9, "magnetic_order": "none"}, "notes_on_the_results": {"notes": ["Part of Sc 3d lies far down, among the s bands, which pull its lower mark down to −9.5 eV, and can pull its centre too, which comes out at −2.40 eV, so neither is given as a value."]}, "run_times": {"this_property": ["Our DFT code, r²SCAN single point with density of states (10 atoms, 100 k-points, 900-point k-mesh for the density of states): 65 s on 16 vCPUs (Intel Xeon)."]}}